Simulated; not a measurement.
{"formula": "Ba2CaTeO6", "space_group": "Fm-3m", "property": "doping limits", "method": {"name": "r²SCAN supercells of the charged native defects, at one k-point, corrected for their size, and set against HSE06's band edges", "program": "VASP 6.6.1, with our DFT code for the band edges and the permittivity, and pydefect 0.10.1 for the correction", "known_error": "Where two crystals' limits differed by 0.75 eV or more, the one with the lower value had reached the higher measured carrier density in 26 of 26 p-type pairs, mostly against three oxides, and 36 of 47 n-type ones, and in wide gaps the limits can be too hopeful by 0.7 eV or more."}, "notes": ["A limit is the Fermi level at which the first of these native defects costs nothing, and says nothing of whether a dopant dissolves or is shallow.", "The remaining notes are on the crystal's structure and ground state.", "The gap in r²SCAN is typically 20 to 30% too narrow, by our tests."], "structure": {"cell": {"a": 8.409}, "sites": [["Ba", "8c", 0.25, 0.25, 0.25], ["Ca", "4a", 0, 0, 0], ["Te", "4b", 0.5, 0.5, 0.5], ["O", "24e", 0.2705, 0, 0]], "relaxed_in": "r²SCAN", "starting_structure": "a calculated one from the Materials Project"}, "values": {"host_band_gap_eV": 5.22, "p_type_limit_above_valence_band_eV": 0.75, "n_type_limit_below_conduction_band_eV": null, "growth_for_these_limits": "the best for each doping", "are_only_lower_bounds": true}, "ground_state": {"method": "r²SCAN", "program": "our DFT code", "energy_above_hull_meV_per_atom": 0, "magnetic_order": "none"}, "notes_on_the_results": {"notes": ["The limits are from vacancies of Ba, Ca, Te and O; the vacancy of a whole TeO₆ ion; interstitial Ba, Ca, Te and O; the antisites O on Ba, O on Ca, O on Te, Ba on O, Ca on O, Te on O, Te on Ba, Te on Ca and Ca on Te. Net charges are in brackets, with any spin. With its electrons paired, each is taken at its usual charges, or, if it has none, at growing charges of both signs, up to one that is too great for it, and beyond 4 only as far as its ions' full charges lead. Unpaired electrons are tried where one of those states has a level for them. A listed state needn't be the defect's stable one anywhere in the gap, and at a high charge may include carriers that the host traps beside it. No molecular ion was calculated as an interstitial. The supercell has 60 atoms, and its images lie 10.3 Å apart. There, at one mean-value k-point, away from Γ, VASP relaxed 113 defect structures with PBEsol, and then, with r²SCAN, each defect's best at each charge that it held. A relaxation stops, often at its first step in the second functional, once it is predicted to gain under 4 meV more in the first or 8 meV in the second, and that gain is counted. One that runs out of steps may have up to 50 meV left. The size correction (after Kumagai and Oba) uses a static permittivity of 17.1.", "Aligned by the mean electrostatic potential, HSE06's valence-band top lies 0.81 eV below r²SCAN's, and its conduction-band bottom 0.29 eV above r²SCAN's, whose gap is 4.13 eV with the supercell's settings. These values leave out spin–orbit coupling, which hardly changes the ground state's gap. The chemical potentials are bounded by the crystal's competing phases, calculated in our DFT code with r²SCAN at 0 K, and by O₂ at 1000 K and 1 bar, with free energies from CODATA and the NIST-JANAF tables. Any lower form of its own formula is ignored.", "p-type limit: 0.75 eV, counted from the valence-band top into the gap. With the Fermi level there, the O vacancy (2+) costs nothing. This is in the growth that favours p-type doping most, with chemical potentials, counted from the elements at 0 K, of −4.42 eV for Ba, −5.34 eV for Ca, −5.52 eV for Te and −1.10 eV for O, in equilibrium with O₂ gas at 1000 K and 1 bar, solid CaO from the Materials Project and solid BaO from the Materials Project.", "In that growth, with the Fermi level at the valence-band top, the formation energies, in the order in which the donors would pin it, are −1.50 eV for the O vacancy (2+), −2.97 eV for the TeO₆ vacancy (6+), −1.65 eV for Te on Ca (4+), −2.01 eV for the TeO₆ vacancy (5+, spin 1/2), 0.70 eV for Te on Ca (3+, spin 1/2), 1.48 eV for Ca on O (4+), 0.63 eV for the O vacancy (+, spin 1/2), 2.70 eV for Ba on O (4+), 2.93 eV for Ca on O (3+, spin 1/2), 2.00 eV for interstitial Ca (2+), 2.13 eV for Te on Ca (2+), 6.61 eV for Te on O (6+), 6.46 eV for Te on O (5+, spin 1/2), 5.45 eV for interstitial Te (4+), 4.64 eV for Ba on O (3+, spin 1/2), 6.77 eV for Te on O (4+), 4.19 eV for Te on Ba (2+), 4.35 eV for interstitial Ba (2+), 4.52 eV for O on Ca (2+), 6.90 eV for interstitial Te (3+, spin 1/2), 5.05 eV for Ca on O (2+), 8.15 eV for Te on O (3+, spin 1/2), 6.75 eV for Ba on O (2+), 9.78 eV for Te on O (2+), 5.08 eV for O on Ca (+, spin 1/2), 6.05 eV for Te on Ca (+, spin 1/2), 6.07 eV for interstitial Ca (+, spin 1/2), 6.79 eV for Te on Ba (+, spin 1/2), 9.35 eV for Ca on O (+, spin 1/2) and 11.20 eV for Te on O (+, spin 1/2). Where a defect costs more at a greater charge, by these energies it never takes that charge with the Fermi level in the gap. For a lower form of Te on O (6+) there is only a rough estimate from PBEsol, by which it would pin the Fermi level later. Around the O vacancy (2+), its nearest Te (at first 1.93 Å away) moves about 0.1 Å outwards, and its nearest Ca (at first 2.27 Å away) moves about 0.1 Å outwards.", "n-type limit: not settled, since a calculation gave no energy for interstitial O (2−), which might pin first. The structures that did settle put it at 1.38 eV or more, counted from the conduction-band bottom into the gap. With the Fermi level at that value, the Ca vacancy (2−) costs nothing. This is with chemical potentials, counted from the elements at 0 K, of −3.22 eV for Ba, −3.96 eV for Ca, −1.02 eV for Te and −2.48 eV for O, in equilibrium with solid CaO from the Materials Project, solid BaTe from the Materials Project and solid Ba₂OTe from the Materials Project.", "In that growth, with the Fermi level at the conduction-band bottom, the formation energies, in the order in which the acceptors would pin it, are −2.76 eV for the Ca vacancy (2−), −2.06 eV for the Ba vacancy (2−), −3.41 eV for Ca on Te (4−), −1.95 eV for the Te vacancy (6−), −0.77 eV for Ca on Te (3−, spin 1/2), −0.26 eV for the Te vacancy (5−, spin 1/2), 0.35 eV for O on Ca (4−), 1.13 eV for O on Te (6−), 1.36 eV for O on Ca (3−, spin 1/2), 2.75 eV for O on Te (5−, spin 1/2), 1.58 eV for O on Ca (2−), 4.15 eV for O on Te (4−), 2.16 eV for O on Ba (2−), 5.22 eV for Te on O (3−, spin 1/2), 5.74 eV for O on Te (3−, spin 1/2), 5.38 eV for Te on O (2−), 6.24 eV for Ca on O (2−), 8.66 eV for O on Te (2−, spin 1), 9.01 eV for Ba on O (2−), 4.59 eV for O on Ca (−, spin 1/2), 5.27 eV for O on Ba (−, spin 1/2) and 11.38 eV for O on Te (−, spin 1/2). For Ba on O (4−) and Ba on O (3−) there is only a rough estimate from PBEsol, by which each would pin the Fermi level later. Around the Ca vacancy (2−), its 6 nearest O (at first 2.27 Å away) move about 0.05 Å outwards.", "HSE06 often falls short in a gap this wide. DD-RSH-CAM, a hybrid whose exact exchange follows the crystal's screening in r²SCAN, puts the band edges 6.9 eV apart, by our DFT code and without spin–orbit coupling. In oxides that is often 0.5 eV or more too wide. With its edges in place of HSE06's, the same defects would give a p-type limit of 1.83 eV. In our tests on four oxides and nitrides, published n-type limits lay within about 0.2 eV of DD-RSH-CAM's, and three p-type ones between the two hybrids'.", "Interstitial Te (6+), interstitial Te (5+), O on Ba (2+), O on Ba (+), O on Ca (4+), O on Ca (3+), O on Te (2+), O on Te (+), Te on O (8+), Te on O (7+), Te on Ba (4+) and Te on Ba (3+) are left out, since each doesn't hold that charge here, and takes electrons from the valence band or from distant atoms. O on Te (8−), Ba on O (−), Ca on O (4−), Ca on O (−), Ca on O (3−), Te on O (4−) and Te on O (−) are left out, since each doesn't hold that charge here, and gives electrons to the conduction band or to distant atoms. O on Ba (4−) is left out, since it gave no energy, so a limit may in truth lie deeper in the gap. Whether a defect holds a charge was tested only in PBEsol or r²SCAN, so a state that is left out might be held with the Fermi level between r²SCAN's band edge and HSE06's. The p-type limit lies beyond r²SCAN's own band edge, so such a state could pin the Fermi level sooner. One of the runs for each of O on Te (8−) and Ca on O (4−) gave no usable energy, so a cheaper form may have been missed."]}, "run_times": {"this_property": ["Our DFT code, HSE06 single point with band energies (10 atoms, 4×4×4 k-mesh, bands at 1 k-point): 30 s on 16 vCPUs (AMD EPYC).", "Our DFT code, r²SCAN single point with band energies (10 atoms, 5×5×5 k-mesh, bands at 4 k-points): 4 s on 4 vCPUs (AMD EPYC).", "Our DFT code, r²SCAN DFPT Γ-point phonons, permittivity and Born charges with their ground state (10 atoms, 4×4×4 k-mesh, further k-points of its own for the field's response): 63 s on 4 vCPUs (Intel Xeon Platinum 8488C).", "pydefect, finite-size charge corrections, 161 runs: 2 to 4 s each on 4 vCPUs (Intel Xeon), summing to 5.7 min.", "Our DFT code, r²SCAN DFPT permittivity and Born charges with their ground state (10 atoms, 4×4×4 k-mesh, further k-points of its own for the field's response): 14 s on 4 vCPUs (Intel Xeon 6975P-C).", "Our DFT code, RPA@r²SCAN dielectric matrix at one q-point with its ground state (10 atoms, 4 k-points, 1,334 empty bands, 150 eV screening cutoff): 6 s on 16 vCPUs (AMD EPYC).", "Our DFT code, DD-RSH-CAM single point (10 atoms, 4×4×4 k-mesh): 17 s on 16 vCPUs (Intel Xeon).", "Our DFT code, DD-RSH-CAM's screened stand-in single point with band energies (10 atoms, 4×4×4 k-mesh, bands at 1 k-point): 13 s on 16 vCPUs (AMD EPYC).", "Its runs, timed or not, include those on the perfect crystal, and any on an element, but not those behind its hull of competing phases."]}}